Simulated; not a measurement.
{"formula": "AgFeS2", "space_group": "I-42d", "property": "dielectric response", "method": {"name": "r²SCAN finite displacements for the vibrations and the Born charges, by forces and Berry phases, and HSE06 perturbation theory for the electronic permittivity, at 0 K, in its magnetic order", "program": "dft", "known_error": "In our tests of this method on magnetic insulators in which HSE06 gave a value, most of them with a U, the electronic permittivity was typically 5% from the measured one (12 crystals, whose mean errors reached 10%), and the static one typically 7% (15, many measured at room temperature, whose mean errors reached 21%)."}, "notes": ["Perturbation theory here doesn't take r²SCAN with spin, so the electronic permittivity is HSE06's, on the same structure.", "The indices and the reflectance, at normal incidence, hold well below the gap and above the vibrations, and the polarisability is by Clausius and Mossotti's relation. A single permittivity is a mean over directions, and the single index and the reflectance follow from the mean electronic permittivity. The principal indices are listed lowest first, and the birefringence is their spread.", "Tensors have x along a and y in the plane of a and b, and a Born tensor is that of the atom at its site's listed position, with a row for each direction of the field.", "The listed frequencies are harmonic, at Γ and transverse, with each degenerate set given once. Stability away from Γ wasn't calculated.", "The static permittivity is for a cell that keeps its shape, so it leaves out any part from a piezoelectric strain.", "The remaining notes are on the crystal's structure and ground state.", "r²SCAN's large moments can open a gap in a chalcogenide or pnictide of Fe, Co or Ni that is really a metal, as FeSe is, though a real gap may also be over twice as wide.", "r²SCAN can choose the wrong magnetic order, or give one to a crystal that really has none."], "caution": "Some of these results are doubtful; see the notes after them.", "structure": {"cell": {"a": 5.653, "c": 10.398}, "sites": [["Ag", "4a", 0, 0, 0], ["Fe", "4b", 0, 0, 0.5], ["S", "8d", 0.2947, 0.25, 0.125]], "relaxed_in": "r²SCAN", "starting_structure": "a measured one from the Crystallography Open Database"}, "values": {"static_permittivity": 11.3, "electronic_permittivity": 8.09, "ionic_permittivity": 3.21, "refractive_index": 2.84, "principal_refractive_indices": [2.828, 2.854, 2.854], "birefringence": 0.026, "reflectance_below_the_gap": 0.23, "electronic_polarisability_Å3_per_formula_unit": 13.9, "static_permittivity_tensor": [[11.4, 0, 0], [0, 11.4, 0], [0, 0, 11.1]], "electronic_permittivity_tensor": [[8.14, 0, 0], [0, 8.14, 0], [0, 0, 8.0]], "born_charges_e": [{"site": "Ag", "mean": 0.98, "tensor": [[1.06, -0.15, 0], [0.15, 1.06, 0], [0, 0, 0.83]]}, {"site": "Fe", "mean": 2.97, "tensor": [[2.86, -0.15, 0], [0.15, 2.86, 0], [0, 0, 3.19]]}, {"site": "S", "mean": -1.98, "tensor": [[-1.63, 0, 0], [0, -2.29, 1.43], [0, 1.15, -2.01]]}], "infrared_active_frequencies_cm-1": [41, 64, 96, 163, 208, 208, 308, 359, 368], "permittivity_that_each_adds": [0.23, 0.02, 0.2, 0.07, 0.12, 0.36, 0.72, 0.83, 0.65], "other_optical_frequencies_cm-1": [53, 182, 232, 270, 307, 351], "highest_polar_longitudinal_frequency_cm-1": 412}, "ground_state": {"method": "r²SCAN", "program": "dft", "energy_above_hull_meV_per_atom": 0, "magnetic_order": "antiferromagnetic"}, "notes_on_the_results": {"notes": ["Of the 3.21 that the ions add to the mean permittivity, 0.83 comes from the vibration at 359 cm⁻¹ (kinetic energy 70% S and 30% Fe), 0.72 from that at 308 cm⁻¹ (53% S and 47% Fe) and 0.65 from that at 368 cm⁻¹ (72% S and 28% Fe). The lowest vibration that adds 0.1 or more is at 41 cm⁻¹ (81% Ag and 15% S), and adds 0.23. The polar vibrations' mean frequency, weighted by what each adds and taken over inverse squares, is 126 cm⁻¹.", "The lowest optical vibration's kinetic energy is 81% Ag and 15% S, and the highest one's 72% S and 28% Fe.", "Where the gap without exact exchange is narrow or closed, as it is here, HSE06's electronic permittivity can be far off.", "Whether it has a gap depends on its magnetic state, since it is a metal in at least one other that was tried.", "For comparison, the crystal was relaxed again and calculated wholly in PBEsol, with a U of 3.5 eV on Fe. Its volume there is 2.3% smaller. Its gap on the k-mesh is then 1.03 eV. That gives a mean electronic permittivity of 13.44 and a static one of 16.6, with the lowest vibration at 38 cm⁻¹. That relaxation, and any run in PBEsol with phonons or Berry phases, count in this record's times, but not in its values."]}, "run_times": {"this_property": ["r²SCAN finite-difference Γ-point phonons with their ground state (8 atoms, 147 k-points, spin-polarised): 4.5 min on 16 vCPUs (AMD EPYC).", "r²SCAN single point with Berry-phase polarisation (8 atoms, 7×7×7 k-mesh, spin-polarised): 1.9 min on 4 vCPUs (AMD EPYC).", "r²SCAN single point with Berry-phase polarisation, 7 runs (8 atoms, 7×7×7 k-mesh, spin-polarised): 57 to 91 s each on 16 vCPUs (AMD EPYC), summing to 9.3 min.", "HSE06 single point (8 atoms, 75 k-points, spin-polarised): 43 s on 16 vCPUs (AMD EPYC).", "HSE06 DFPT permittivity and Born charges with their ground state (8 atoms, 75 k-points, spin-polarised): 20 min on 32 vCPUs (AMD EPYC).", "PBEsol+U single point, 2 runs (8 atoms, spin-polarised): 5 s (75 k-points) and 9 s (245 k-points) on 4 vCPUs (Intel Xeon 6975P-C).", "PBEsol+U relaxation (8 atoms, 75 k-points, spin-polarised, 5 steps): 15 s on 4 vCPUs (Intel Xeon Platinum 8124M).", "PBEsol+U single point with band energies (8 atoms, 245 k-points, bands at 85 k-points, spin-polarised): 9 s on 16 vCPUs (AMD EPYC).", "PBEsol+U single point with band energies (8 atoms, 245 k-points, bands at 46 k-points, spin-polarised): 21 s on 4 vCPUs (Intel Xeon Platinum 8488C).", "PBEsol+U DFPT Γ-point phonons, permittivity and Born charges with their ground state (8 atoms, 147 k-points, 256-point k-mesh for the field's response in a reduced basis, 2,400-point k-mesh for the sum of the electric susceptibility, spin-polarised): 4.5 min on 16 vCPUs (AMD EPYC).", "Together these used 16 vCPU-hours."]}}